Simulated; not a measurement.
{"subject": "a clean grain boundary", "material": "Ru (hcp)", "boundary": "(50-51)[1-210] symmetric tilt boundary", "method": "Plane-wave PAW DFT in our DFT code, at 0 K, without vibrations or spin–orbit coupling. The cell is a periodic bicrystal of 158 atoms, with two equivalent boundaries about 19 Å apart. r²SCAN relaxed its atoms (to 0.01 eV/Å, from a shaken start in place of the program's test for saddles) and its third vector, with the other two held at r²SCAN's bulk lattice. The boundary's energy is the bicrystal's excess over the perfect crystal, on the same k-points in the plane. The work of separation is the energy to part one boundary into two faces in the same repeat, so it has no plastic work and no larger reconstruction. The faces are as the cut leaves them, and may keep part of the boundary. r²SCAN relaxed the faces on a coarser mesh, and their energy is on the bicrystal's. The values in PBEsol and RPBE are single points on r²SCAN's structures, scaled evenly to each method's own bulk volume. The bicrystal's mesh has 54 k-points, a Gaussian smearing of 0.15 eV is extrapolated to none, and the smooth cutoff's middle is 450 eV in r²SCAN, 450 eV in PBEsol and 450 eV in RPBE. The search for lower electronic states was on for these energies.", "search": "Potentials only proposed the structures. 2,627 trials, many with annealing, varied the grains' slide and the boundary's number of atoms, in one coincidence cell alone. Most ran on the learned potential NEP89, and the learned potential PET-MAD ranked the best. The first two searches, which were independent, ended on the same energy. r²SCAN relaxed 3 candidates, and this is the lowest that ended soundly, or the simplest within 0.003 J/m² plus 0.7% of it. The cut is the weakest that the potential found among 104 flat and wavy ones, with the two weakest compared in r²SCAN.", "lab_check": "This sort missed its lab check, of clean boundaries in metals. The median of three of our higher-energy boundaries stood for a polycrystal. The energies were measured hot, and ours are at 0 K. Works of separation are unchecked.", "our_tests": "These are of samples from all our crystals. Of 62 boundaries searched again, about three times as long and from other seeds, 4 fell by 3 to 5% in energy and no other by over 1%. In 30, grains 1.7 times as thick changed the energy by 1.3% on average (at most 6.5%), and the excess volume by 0.03 Å (10% of its mean). Relaxing 13 again, with no symmetry and the program's own tolerances and test for saddles, left 12 within 0.5%, while one grain of the other transformed. On six, VASP's r²SCAN was within 3% of our DFT code's in the work of separation, and in the energy within 4%, or 0.003 J/m² for a twin of 0.02.", "geometry": {"relation": "The upper grain is the lower one turned by 180° about the boundary's normal.", "disorientation_deg": 13, "lower_grain's_directions": {"x": "[1-210]", "y": "[1 0 -1 -10]"}, "r²SCAN_lattice_constants_A": [2.704, 2.704, 4.262], "in_series": ["symmetric tilt about [1-210], at 167° (the tilt angle, which is 0° on (0001))"]}, "boundary_energy_J_m2": {"r²SCAN": 1.692, "PBEsol": 1.771, "RPBE": 1.535}, "work_of_separation_J_m2": {"r²SCAN": 5.02, "PBEsol": 5.42, "RPBE": 4.23}, "agreement": "The methods agree on the sign of the boundary's energy, and span 14% of r²SCAN's value. The methods agree on the sign of the work of separation, and span 24% of r²SCAN's value.", "r²SCAN_plain_faces": {"about": "r²SCAN relaxed the perfect crystal's slab, 14 Å thick or more and in its smallest repeat, at the flat cut on this plane that the potential found weakest. Where the grains' planes differ, it's the mean of their two slabs. The work to those faces is the work of that cleaving less the boundary's energy.", "work_of_cleaving_the_perfect_crystal_J_m2": 6.75, "work_of_separation_to_those_faces_J_m2": 5.06}, "r²SCAN_form": {"about": "A bond joins atoms within 3.24 Å. An atom is disturbed if its nearest shells, of twelve or more atoms, lie, as a root mean square, over a tenth of the shortest bond from their places in either grain. A hole's radius is the distance from its middle to the nearest nucleus. Counts are for one boundary.", "excess_volume_A3_per_A2": 0.22, "repeat_in_coincidence_cells": 1, "repeat's_area_A2": 58.0, "the_boundary's_plane_is": "no mirror or glide plane", "disturbed_atoms_per_nm2": 25.9, "net_bonds_missing_per_nm2": 5.2, "bonds_cut_in_separation_per_nm2": 48.3, "shortest_distances_A": {"bicrystal": {"Ru–Ru": 2.43}, "bulk": {"Ru–Ru": 2.64}}, "roomiest_hole's_radius_A": {"bicrystal": 2.18, "bulk": 1.89}}, "r²SCAN_sites": {"about": "The 12 most disturbed of the boundary's unlike sites, and then the bulk's.", "columns": ["element", "height_over_the_boundary_A", "in_each_repeat", "bonds", "shortest_bond_A", "mean_bond_A", "voronoi_volume_A3", "bader_charge_e"], "rows": [["Ru", -0.56, 1, 12, 2.49, 2.72, 13.8, 0.02], ["Ru", 1.05, 1, 13, 2.62, 2.82, 15.1, 0.0], ["Ru", -1.1, 1, 11, 2.43, 2.67, 14.0, 0.0], ["Ru", -0.88, 1, 12, 2.57, 2.76, 15.1, -0.01], ["Ru", 0.93, 1, 12, 2.54, 2.66, 13.2, -0.03], ["Ru", 2.26, 1, 12, 2.58, 2.75, 14.8, 0.01], ["Ru", 0.09, 1, 11, 2.49, 2.64, 13.6, 0.0], ["Ru", 1.92, 1, 11, 2.49, 2.64, 13.4, -0.02], ["Ru", -3.53, 1, 11, 2.43, 2.61, 12.9, 0.0], ["Ru", -2.24, 1, 11, 2.63, 2.69, 14.8, -0.01], ["Ru", -1.57, 1, 11, 2.57, 2.63, 13.3, -0.01], ["Ru", 2.19, 1, 11, 2.49, 2.59, 12.7, -0.03], ["Ru", "bulk", null, 12, 2.64, 2.67, 13.5, 0.0]]}, "r²SCAN_other_forms": [{"repeat_in_coincidence_cells": 1, "boundary_energy_J_m2": 1.766, "excess_volume_A3_per_A2": 0.2}, {"repeat_in_coincidence_cells": 1, "boundary_energy_J_m2": 1.797, "excess_volume_A3_per_A2": 0.24}], "r²SCAN_structure": {"about": "The relaxed bicrystal, in Cartesian Å. One boundary lies at z = 18.61, and the other at about 0.", "cell": [[2.704, 0.0, 0.0], [-1.352, 21.44, 0.0], [0.0, 0.0, 37.212]], "atoms": ["Ru 0.00 3.40 0.09", "Ru 0.00 18.35 0.66", "Ru 1.35 1.25 0.69", "Ru 1.35 11.64 0.93", "Ru 1.35 7.44 1.05", "Ru 0.00 14.03 1.05", "Ru 0.00 9.60 1.92", "Ru 1.35 3.32 2.19", "Ru 0.00 20.57 2.24", "Ru 0.00 5.55 2.26", "Ru 0.00 16.32 2.34", "Ru 0.00 1.25 2.99", "Ru 1.35 18.46 3.08", "Ru 0.00 12.04 3.11", "Ru 1.35 14.27 3.41", "Ru 0.00 7.75 3.61", "Ru 1.35 9.96 4.14", "Ru 0.00 3.53 4.36", "Ru 1.35 20.72 4.60", "Ru 1.35 5.75 4.63", "Ru 1.35 16.48 4.81", "Ru 1.35 1.47 5.26", "Ru 1.35 12.29 5.40", "Ru 0.00 18.67 5.47", "Ru 0.00 14.48 5.87", "Ru 1.35 8.02 5.93", "Ru 0.00 10.24 6.46", "Ru 1.35 3.80 6.57", "Ru 0.00 20.96 6.93", "Ru 0.00 6.01 7.00", "Ru 0.00 16.73 7.21", "Ru 0.00 1.74 7.54", "Ru 0.00 12.53 7.73", "Ru 1.35 18.92 7.83", "Ru 1.35 14.72 8.24", "Ru 0.00 8.29 8.26", "Ru 1.35 10.50 8.76", "Ru 0.00 4.06 8.85", "Ru 1.35 21.23 9.25", "Ru 1.35 6.26 9.32", "Ru 1.35 16.99 9.58", "Ru 1.35 2.01 9.84", "Ru 1.35 12.78 10.07", "Ru 0.00 19.19 10.17", "Ru 1.35 8.54 10.57", "Ru 0.00 14.97 10.60", "Ru 0.00 10.75 11.10", "Ru 1.35 4.31 11.17", "Ru 1.35 0.07 11.56", "Ru 0.00 6.50 11.65", "Ru 0.00 17.24 11.92", "Ru 0.00 2.29 12.17", "Ru 0.00 13.02 12.40", "Ru 1.35 19.46 12.48", "Ru 0.00 8.79 12.87", "Ru 1.35 15.21 12.95", "Ru 1.35 11.00 13.42", "Ru 0.00 4.57 13.52", "Ru 0.00 0.36 13.89", "Ru 1.35 6.74 14.01", "Ru 1.35 17.51 14.23", "Ru 1.35 2.58 14.52", "Ru 1.35 13.23 14.78", "Ru 0.00 19.73 14.78", "Ru 1.35 9.02 15.07", "Ru 0.00 15.44 15.28", "Ru 0.00 11.11 15.88", "Ru 1.35 4.89 15.93", "Ru 1.35 0.64 16.21", "Ru 0.00 7.11 16.37", "Ru 0.00 17.70 16.50", "Ru 0.00 2.89 16.91", "Ru 0.00 13.56 17.03", "Ru 1.35 19.99 17.03", "Ru 1.35 9.09 17.50", "Ru 1.35 15.66 17.72", "Ru 1.35 11.63 18.05", "Ru 0.00 5.28 18.47", "Ru 0.00 0.86 18.53", "Ru 1.35 18.03 18.70", "Ru 1.35 3.09 19.27", "Ru 0.00 20.19 19.30", "Ru 0.00 9.80 19.54", "Ru 0.00 14.00 19.66", "Ru 1.35 7.41 19.66", "Ru 1.35 11.84 20.53", "Ru 0.00 18.12 20.79", "Ru 1.35 0.87 20.84", "Ru 1.35 15.89 20.87", "Ru 1.35 5.12 20.95", "Ru 1.35 20.19 21.59", "Ru 0.00 2.98 21.68", "Ru 1.35 9.40 21.72", "Ru 0.00 7.17 22.01", "Ru 1.35 13.69 22.21", "Ru 0.00 11.48 22.75", "Ru 1.35 17.91 22.96", "Ru 0.00 0.72 23.21", "Ru 0.00 15.69 23.24", "Ru 0.00 4.96 23.41", "Ru 0.00 19.97 23.87", "Ru 0.00 9.15 24.01", "Ru 1.35 2.77 24.07", "Ru 1.35 6.96 24.48", "Ru 0.00 13.42 24.53", "Ru 1.35 11.20 25.06", "Ru 0.00 17.64 25.18", "Ru 1.35 0.48 25.53", "Ru 1.35 15.43 25.60", "Ru 1.35 4.71 25.81", "Ru 1.35 19.70 26.15", "Ru 1.35 8.91 26.33", "Ru 0.00 2.52 26.43", "Ru 0.00 6.72 26.84", "Ru 1.35 13.15 26.87", "Ru 0.00 10.94 27.37", "Ru 1.35 17.38 27.46", "Ru 0.00 0.21 27.85", "Ru 0.00 15.18 27.93", "Ru 0.00 4.45 28.18", "Ru 0.00 19.43 28.45", "Ru 0.00 8.66 28.67", "Ru 1.35 2.25 28.77", "Ru 0.00 12.90 29.17", "Ru 1.35 6.47 29.20", "Ru 1.35 10.69 29.70", "Ru 0.00 17.13 29.77", "Ru 0.00 21.37 30.17", "Ru 1.35 14.94 30.26", "Ru 1.35 4.20 30.52", "Ru 1.35 19.15 30.78", "Ru 1.35 8.42 31.01", "Ru 0.00 1.98 31.09", "Ru 1.35 12.65 31.48", "Ru 0.00 6.23 31.55", "Ru 0.00 10.44 32.02", "Ru 1.35 16.87 32.13", "Ru 1.35 21.08 32.49", "Ru 0.00 14.70 32.61", "Ru 0.00 3.93 32.84", "Ru 0.00 18.86 33.13", "Ru 0.00 8.21 33.38", "Ru 1.35 1.71 33.39", "Ru 0.00 12.42 33.68", "Ru 1.35 6.00 33.89", "Ru 1.35 10.33 34.49", "Ru 0.00 16.55 34.54", "Ru 0.00 20.80 34.82", "Ru 1.35 14.33 34.97", "Ru 1.35 3.74 35.11", "Ru 1.35 18.55 35.52", "Ru 1.35 7.88 35.64", "Ru 0.00 1.45 35.64", "Ru 0.00 12.35 36.11", "Ru 0.00 5.78 36.33", "Ru 0.00 9.81 36.65", "Ru 1.35 16.16 37.08", "Ru 1.35 20.58 37.13"]}, "notes_on_the_results": {"doubts": ["In r²SCAN and RPBE the cleaved cell is spin-polarised."]}, "run_times": ["search for the boundary's low forms, on the learned potential NEP89 (in LAMMPS) and the learned potential PET-MAD, 2 runs: 1,439 to 1,456 s each on 16 vCPUs (AMD EPYC).", "r²SCAN relaxation of the bulk, in our DFT code (2 atoms): 21 s on 16 vCPUs (AMD EPYC).", "r²SCAN relaxation of one form of the boundary, with single points of it and of the perfect crystal, in our DFT code, 3 runs (148 to 160 atoms): 420 to 823 s each on 32 vCPUs (AMD EPYC, Intel Xeon).", "r²SCAN single points of the bicrystal and the perfect crystal, in our DFT code (158 atoms): 6,748 s on 32 vCPUs (Intel Xeon).", "search for the weakest cut, on the learned potential PET-MAD (158 atoms): 118 s on 16 vCPUs (AMD EPYC).", "r²SCAN relaxation and single point of the cleaved cell, in our DFT code, in which at least one calculation stopped for want of memory, 2 runs (158 atoms): 2,081 to 12,937 s each on 32 vCPUs (AMD EPYC).", "r²SCAN relaxation and single point of the cleaved cell, in our DFT code, 3 runs (62 to 158 atoms): 151 to 1,103 s each on one H100.", "PBEsol relaxation of the bulk, in our DFT code (2 atoms): 17 s on 16 vCPUs (AMD EPYC).", "PBEsol single points of the bicrystal and the perfect crystal, in our DFT code (158 atoms): 70 s on one H100.", "PBEsol single point of the cleaved cell, in our DFT code (158 atoms): 97 s on one H100.", "RPBE relaxation of the bulk, in our DFT code (2 atoms): 17 s on 16 vCPUs (AMD EPYC).", "RPBE single points of the bicrystal and the perfect crystal, in our DFT code (158 atoms): 76 s on one H100.", "RPBE single point of the cleaved cell, in our DFT code (158 atoms): 352 s on one H100.", "r²SCAN single points of the bicrystal and the perfect crystal, in our DFT code, 2 runs (148 to 160 atoms): 134 to 148 s each on one H100.", "search for the perfect crystal's weakest flat cut, on the learned potential PET-MAD (62 atoms): 39 s on 8 vCPUs (AMD EPYC)."]}